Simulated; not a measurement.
{"formula": "GaSb", "space_group": "F-43m", "property": "sound speeds, the Debye temperature, and rough estimates of the thermal conductivity", "method": {"name": "Christoffel's equation for sound, starting from the crystal as relaxed in r²SCAN+D3", "program": "dft", "run_in": "r²SCAN+D3", "by_quantity": ["Debye temperature, longitudinal speed of sound, transverse speed of sound: r²SCAN+D3, from the elastic constants"], "in_general": "The elastic constants, from strained cells in the ground state's own method, give the speeds and the Debye temperature. Cahill's model gives the conductivity of a glass, and Slack's formula a rough one for the crystal, with no scattering calculated and the anharmonicity guessed from Poisson's ratio. In our test on 51 measured crystals, with r²SCAN's elastic constants, Slack's was typically off by a factor of 2.6, either way. The ground state's own program gives the stresses. Our own scripts fit the elastic constants to them, and apply the published formulas."}, "structure": {"cell": {"a": 6.1}, "sites": [["Ga", "4a", 0, 0, 0], ["Sb", "4c", 0.25, 0.25, 0.25]], "relaxed_in": "r²SCAN+D3", "starting_structure": "a calculated one from the Materials Project"}, "values": {"longitudinal_sound_speed_of_a_polycrystal_in_km/s": 4.29, "shear_sound_speed_of_a_polycrystal_in_km/s": 2.51, "Debye_mean_of_the_sound_speeds_in_km/s": 2.77, "highest_sound_speed_in_any_direction_in_km/s": 4.54, "lowest_sound_speed_in_any_direction_in_km/s": 2.11, "acoustic_impedance_of_a_polycrystal_in_MRayl": 24.0, "Debye_temperature_from_the_elastic_constants_in_K": 270, "least_lattice_thermal_conductivity_at_300_K_by_Cahill's_model_in_W/(m_K)": 0.53, "lattice_thermal_conductivity_at_300_K_by_Slack's_formula_in_W/(m_K)": 18.7}, "notes_on_the_results": {"notes": ["Sound, from the elastic constants by the DFT code's r²SCAN+D3: in a polycrystal 4.29 km/s lengthwise and 2.51 in shear, from a bulk modulus of 55.8 GPa, a shear modulus of 35.4 GPa and a density of 5.60 g/cm³. Its acoustic impedance is 24.0 MRayl.", "The three waves' speeds in km/s are 3.99, 2.83 and 2.83 along a. Over all directions they range from 2.11 to 4.54.", "Debye temperature: 270 K, from a mean speed of 2.77 km/s, which is over the single crystal's directions and weights the slowest waves most.", "Cahill's model gives 0.53 W/(m K) at 300 K for the conductivity that its lattice would have as a glass, which is roughly the least that it could have.", "Slack's formula gives 19 W/(m K) at 300 K, for 2 atoms in the primitive cell and a Grüneisen parameter of 1.44, which is only guessed from Poisson's ratio, 0.24. No scattering of phonons was calculated."]}, "run_times": {"this_calculation": ["r²SCAN+D3 relaxation in a fixed cell for the elastic constants, 2 runs (2 atoms, 1,024 k-points, 3 steps): 30 to 62 s each on 4 vCPUs (Intel Xeon)."]}}